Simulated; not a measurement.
{"formula": "FrCuSb2S4", "space_group": "C2/c", "property": "Mössbauer parameters", "of": {"nucleus": "121Sb"}, "method": {"name": "r²SCAN+rVV10", "program": "dft", "known_error": "In our tests its isomer shifts missed 16 measured ones by 0.5 mm/s on average, and its quadrupole couplings missed 83 measured ones of various elements, three of them Sb's, by 10% in the median."}, "notes": ["The parameters are for atoms at rest. Velocities are for the γ ray of 37.13 keV. The coupling is eQVzz, for the ground level's tabulated quadrupole moment Q of −543 mb (Stone, IAEA, INDC(NDS)-0833, 2021).", "The isomer shift is against InSb, from the density at the nucleus by a straight line that is fitted to the measured shifts of 16 sites. In our tests that line put InSb itself at +0.47 mm/s, and not at zero. How well it ranks similar crystals hasn't been tested.", "Spin–orbit coupling is left out, which can move the gradients at and beside Sb. In our tests it moved some heavy elements' by next to nothing, and Bi's in Bi₂Se₃ by over half.", "The remaining notes are on the crystal's structure and ground state.", "Nearly all the compounds of Fr from which the hull is built are copies of like elements' compounds, so a missing competing phase is likelier than usual.", "r²SCAN+rVV10 puts Cu's and Ag's filled d levels too high, so such a compound's gap is typically 0.6 to 1.1 eV too narrow, and can close."], "values": {"sites": {"Sb": {"isomer_shift_mm_per_s": -3.96, "quadrupole_coupling_mm_per_s": 11.03, "Vzz_1e21_V_per_m2": -25.2, "asymmetry": 0.57, "Vzz_axis": "at 48° to its shortest bond (to S)"}}}, "structure": {"cell": {"a": 7.697, "b": 11.099, "c": 10.761, "beta": 104.68}, "sites": [["Fr", "4e", 0, 0.0057, 0.25], ["Cu", "4e", 0, 0.384, 0.25], ["Sb", "8f", 0.0435, 0.3465, 0.9257], ["S", "8f", 0.1817, 0.4541, 0.4336], ["S", "8f", 0.1817, 0.2656, 0.1392]], "relaxed_in": "r²SCAN+rVV10", "starting_structure": "a guess, made by putting other elements into another crystal's structure, with its cell estimated from like compounds, by learned potentials and a fit to DFT's volumes"}, "ground_state": {"method": "r²SCAN+rVV10", "program": "dft", "energy_above_hull_meV_per_atom": 9, "magnetic_order": "none"}, "notes_on_the_results": {"notes": ["By Löwdin's projections, Sb's valence shell holds 1.79 s and 2.52 p electrons, of which the p orbital along the axis of Vzz holds 1.01 electrons, and the two across it 0.76 each on average. These counts move charge from anions to cations, so they compare only between sites with like neighbours, and to about 0.03 electron. In our tests such counts followed large changes of a gradient, but not always those of about 10%. In a few test crystals an s electron was worth about −19 mm/s of shift, and a p electron +1."]}, "run_times": {"this_property": ["r²SCAN+rVV10 single point with electric field gradients (16 atoms, 96 k-points): 15 s on 16 vCPUs (AMD EPYC).", "r²SCAN+rVV10 single point (16 atoms, 96 k-points): 36 s on 16 vCPUs (Intel Xeon).", "Together these used 14 vCPU-minutes."]}}